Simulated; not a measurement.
{"series": "Core levels after adsorption of pyridine on hydroxylated SiO₂", "what_changes": "its form and face", "about": "These values are gathered from the members' own records, and the series may have further members that aren't given here. A pair of members is compared in the methods that have both. The methods disagree on it if two put it in opposite orders, each by more than any stated margin, and it's otherwise too close to tell if one is within that margin. Signs are counted likewise. A percentage is null where the mean size is within the margin. Agreement between methods doesn't show that they're right.", "quantities": [{"quantity": "N 1s binding energy from the clean face's vacuum level, in eV", "methods_and_checks": ["Plane-wave PAW DFT in VASP 6.6.1, as the difference of total energies with and without a core hole, corrected on a surface for the hole's periodic images. Each functional takes the same structure, which r²SCAN+rVV10 in our DFT code relaxed, mostly from a learned potential's proposal. Each element's binding energies are tied to one measured line, so the functionals' agreement on their size shows little, and it's their changes between members that test them. The runs have a frozen core, and on our test molecules r²SCAN's 2p shifts of Al, Si, P and S were on average 6 to 7% larger than all-electron PySCF's, by up to 0.6 eV, and some metals' were off by as large a share or more. A small shift whose initial- and final-state parts nearly cancel can be off by a larger one. A member with unlike atoms of an element gives the sort that its note names. Unless the quantity names an element, that atom can be of another element from one member to the next, as the one that binds comes first. Outside metals each face has its own zero, its vacuum level, so a change of binding energy between faces includes that of their potentials, and spectra wouldn't show it as it stands. Members can differ in their site and coverage, and their own records have the known errors."], "members": [{"member": "α-cristobalite SiO₂(101) with 4.9 single silanols per nm²", "note": "1s of N in pyridine (which has no bond to the surface), bonded to 2 C; its sort is unchecked against measurements", "r²SCAN": 405.05, "HSE06": 405.09, "PBEsol": 405.13}, {"member": "amorphous SiO₂ with 4.1 OH per nm²", "note": "1s of N in pyridine (which has no bond to the surface), bonded to 2 C; its sort is unchecked against measurements", "r²SCAN": 404.99, "HSE06": 405.02, "PBEsol": 405.04}], "agreement": {"margin": 0.1, "all methods": {"on_each_member's_sign": {"agree": 2, "disagree": 0}, "on_each_pair's_order": {"agree": 0, "disagree": 0, "too_close_to_tell": 1}}, "HSE06 against r²SCAN": {"on_each_member's_sign": {"agree": 2, "disagree": 0}, "on_each_pair's_order": {"agree": 0, "disagree": 0, "too_close_to_tell": 1}, "mean_difference": 0.035, "mean_absolute_difference_as_percent_of_the_mean_size": 0.0, "mean_absolute_difference_in_changes_between_members_as_percent_of_their_mean_size": null}, "PBEsol against r²SCAN": {"on_each_member's_sign": {"agree": 2, "disagree": 0}, "on_each_pair's_order": {"agree": 0, "disagree": 0, "too_close_to_tell": 1}, "mean_difference": 0.065, "mean_absolute_difference_as_percent_of_the_mean_size": 0.0, "mean_absolute_difference_in_changes_between_members_as_percent_of_their_mean_size": null}}}, {"quantity": "shift from free pyridine's N bonded to 2 C, in eV", "methods_and_checks": ["Plane-wave PAW DFT in VASP 6.6.1, as the difference of total energies with and without a core hole, corrected on a surface for the hole's periodic images. Each functional takes the same structure, which r²SCAN+rVV10 in our DFT code relaxed, mostly from a learned potential's proposal. Each element's binding energies are tied to one measured line, so the functionals' agreement on their size shows little, and it's their changes between members that test them. The runs have a frozen core, and on our test molecules r²SCAN's 2p shifts of Al, Si, P and S were on average 6 to 7% larger than all-electron PySCF's, by up to 0.6 eV, and some metals' were off by as large a share or more. A small shift whose initial- and final-state parts nearly cancel can be off by a larger one. A member with unlike atoms of an element gives the sort that its note names. Unless the quantity names an element, that atom can be of another element from one member to the next, as the one that binds comes first. Outside metals each face has its own zero, its vacuum level, so a change of binding energy between faces includes that of their potentials, and spectra wouldn't show it as it stands. Members can differ in their site and coverage, and their own records have the known errors."], "members": [{"member": "α-cristobalite SiO₂(101) with 4.9 single silanols per nm²", "note": "1s of N in pyridine (which has no bond to the surface), bonded to 2 C; counted from free pyridine's N bonded to 2 C; its sort is unchecked against measurements", "r²SCAN": 0.47, "HSE06": 0.47, "PBEsol": 0.44}, {"member": "amorphous SiO₂ with 4.1 OH per nm²", "note": "1s of N in pyridine (which has no bond to the surface), bonded to 2 C; counted from free pyridine's N bonded to 2 C; its sort is unchecked against measurements", "r²SCAN": 0.41, "HSE06": 0.4, "PBEsol": 0.36}], "agreement": {"margin": 0.1, "all methods": {"on_each_member's_sign": {"agree": 2, "disagree": 0}, "on_each_pair's_order": {"agree": 0, "disagree": 0, "too_close_to_tell": 1}}, "HSE06 against r²SCAN": {"on_each_member's_sign": {"agree": 2, "disagree": 0}, "on_each_pair's_order": {"agree": 0, "disagree": 0, "too_close_to_tell": 1}, "mean_difference": -0.005, "mean_absolute_difference_as_percent_of_the_mean_size": 1.1, "mean_absolute_difference_in_changes_between_members_as_percent_of_their_mean_size": null}, "PBEsol against r²SCAN": {"on_each_member's_sign": {"agree": 2, "disagree": 0}, "on_each_pair's_order": {"agree": 0, "disagree": 0, "too_close_to_tell": 1}, "mean_difference": -0.04, "mean_absolute_difference_as_percent_of_the_mean_size": 9.1, "mean_absolute_difference_in_changes_between_members_as_percent_of_their_mean_size": null}}}, {"quantity": "C 1s binding energy from the clean face's vacuum level, in eV", "methods_and_checks": ["Plane-wave PAW DFT in VASP 6.6.1, as the difference of total energies with and without a core hole, corrected on a surface for the hole's periodic images. Each functional takes the same structure, which r²SCAN+rVV10 in our DFT code relaxed, mostly from a learned potential's proposal. Each element's binding energies are tied to one measured line, so the functionals' agreement on their size shows little, and it's their changes between members that test them. The runs have a frozen core, and on our test molecules r²SCAN's 2p shifts of Al, Si, P and S were on average 6 to 7% larger than all-electron PySCF's, by up to 0.6 eV, and some metals' were off by as large a share or more. A small shift whose initial- and final-state parts nearly cancel can be off by a larger one. A member with unlike atoms of an element gives the sort that its note names. Unless the quantity names an element, that atom can be of another element from one member to the next, as the one that binds comes first. Outside metals each face has its own zero, its vacuum level, so a change of binding energy between faces includes that of their potentials, and spectra wouldn't show it as it stands. Members can differ in their site and coverage, and their own records have the known errors."], "members": [{"member": "α-cristobalite SiO₂(101) with 4.9 single silanols per nm²", "note": "1s of C in pyridine (which has no bond to the surface), bonded to H, N and C; its sort is unchecked against measurements", "r²SCAN": 291.45, "HSE06": 291.5, "PBEsol": 291.45}, {"member": "amorphous SiO₂ with 4.1 OH per nm²", "note": "1s of C in pyridine (which has no bond to the surface), bonded to H, N and C; its sort is unchecked against measurements", "r²SCAN": 291.31, "HSE06": 291.37, "PBEsol": 291.3}], "agreement": {"margin": 0.1, "all methods": {"on_each_member's_sign": {"agree": 2, "disagree": 0}, "on_each_pair's_order": {"agree": 1, "disagree": 0}}, "HSE06 against r²SCAN": {"on_each_member's_sign": {"agree": 2, "disagree": 0}, "on_each_pair's_order": {"agree": 1, "disagree": 0}, "mean_difference": 0.055, "mean_absolute_difference_as_percent_of_the_mean_size": 0.0, "mean_absolute_difference_in_changes_between_members_as_percent_of_their_mean_size": 7.1}, "PBEsol against r²SCAN": {"on_each_member's_sign": {"agree": 2, "disagree": 0}, "on_each_pair's_order": {"agree": 1, "disagree": 0}, "mean_difference": -0.005, "mean_absolute_difference_as_percent_of_the_mean_size": 0.0, "mean_absolute_difference_in_changes_between_members_as_percent_of_their_mean_size": 7.1}}}, {"quantity": "shift from free pyridine's C bonded to H, N and C, in eV", "methods_and_checks": ["Plane-wave PAW DFT in VASP 6.6.1, as the difference of total energies with and without a core hole, corrected on a surface for the hole's periodic images. Each functional takes the same structure, which r²SCAN+rVV10 in our DFT code relaxed, mostly from a learned potential's proposal. Each element's binding energies are tied to one measured line, so the functionals' agreement on their size shows little, and it's their changes between members that test them. The runs have a frozen core, and on our test molecules r²SCAN's 2p shifts of Al, Si, P and S were on average 6 to 7% larger than all-electron PySCF's, by up to 0.6 eV, and some metals' were off by as large a share or more. A small shift whose initial- and final-state parts nearly cancel can be off by a larger one. A member with unlike atoms of an element gives the sort that its note names. Unless the quantity names an element, that atom can be of another element from one member to the next, as the one that binds comes first. Outside metals each face has its own zero, its vacuum level, so a change of binding energy between faces includes that of their potentials, and spectra wouldn't show it as it stands. Members can differ in their site and coverage, and their own records have the known errors."], "members": [{"member": "α-cristobalite SiO₂(101) with 4.9 single silanols per nm²", "note": "1s of C in pyridine (which has no bond to the surface), bonded to H, N and C; counted from free pyridine's C bonded to H, N and C; its sort is unchecked against measurements", "r²SCAN": 0.11, "HSE06": 0.11, "PBEsol": 0.06}, {"member": "amorphous SiO₂ with 4.1 OH per nm²", "note": "1s of C in pyridine (which has no bond to the surface), bonded to H, N and C; counted from free pyridine's C bonded to H, N and C; its sort is unchecked against measurements", "r²SCAN": -0.03, "HSE06": -0.03, "PBEsol": -0.1}], "agreement": {"margin": 0.1, "all methods": {"on_each_member's_sign": {"agree": 0, "disagree": 0, "too_close_to_tell": 2}, "on_each_pair's_order": {"agree": 1, "disagree": 0}}, "HSE06 against r²SCAN": {"on_each_member's_sign": {"agree": 1, "disagree": 0, "too_close_to_tell": 1}, "on_each_pair's_order": {"agree": 1, "disagree": 0}, "mean_difference": 0.0, "mean_absolute_difference_as_percent_of_the_mean_size": null, "mean_absolute_difference_in_changes_between_members_as_percent_of_their_mean_size": 0.0}, "PBEsol against r²SCAN": {"on_each_member's_sign": {"agree": 0, "disagree": 0, "too_close_to_tell": 2}, "on_each_pair's_order": {"agree": 1, "disagree": 0}, "mean_difference": -0.06, "mean_absolute_difference_as_percent_of_the_mean_size": null, "mean_absolute_difference_in_changes_between_members_as_percent_of_their_mean_size": 14.3}}}, {"quantity": "shift from free pyridine's C bonded to H and 2 C, in eV", "methods_and_checks": ["Plane-wave PAW DFT in VASP 6.6.1, as the difference of total energies with and without a core hole, corrected on a surface for the hole's periodic images. Each functional takes the same structure, which r²SCAN+rVV10 in our DFT code relaxed, mostly from a learned potential's proposal. Each element's binding energies are tied to one measured line, so the functionals' agreement on their size shows little, and it's their changes between members that test them. The runs have a frozen core, and on our test molecules r²SCAN's 2p shifts of Al, Si, P and S were on average 6 to 7% larger than all-electron PySCF's, by up to 0.6 eV, and some metals' were off by as large a share or more. A small shift whose initial- and final-state parts nearly cancel can be off by a larger one. A member with unlike atoms of an element gives the sort that its note names. Unless the quantity names an element, that atom can be of another element from one member to the next, as the one that binds comes first. Outside metals each face has its own zero, its vacuum level, so a change of binding energy between faces includes that of their potentials, and spectra wouldn't show it as it stands. Members can differ in their site and coverage, and their own records have the known errors."], "members": [{"member": "α-cristobalite SiO₂(101) with 4.9 single silanols per nm²", "note": "1s of C in pyridine (which has no bond to the surface), bonded to H and 2 C; counted from free pyridine's C bonded to H and 2 C (the one at 290.70 eV in r²SCAN, 1.39 and 1.39 Å from its heavy neighbours); its sort is unchecked against measurements. Of its like atoms that share a line, only the one with the hole gives the shift. They differ in the gas, so a step to another member can include a change of atom.", "r²SCAN": 0.09, "HSE06": 0.08, "PBEsol": 0.04}, {"member": "amorphous SiO₂ with 4.1 OH per nm²", "note": "1s of C in pyridine (which has no bond to the surface), bonded to H and 2 C; counted from free pyridine's C bonded to H and 2 C (the one at 290.70 eV in r²SCAN, 1.39 and 1.39 Å from its heavy neighbours); its sort is unchecked against measurements. Of its like atoms that share a line, only the one with the hole gives the shift. They differ in the gas, so a step to another member can include a change of atom.", "r²SCAN": -0.14, "HSE06": -0.15, "PBEsol": -0.2}], "agreement": {"margin": 0.1, "all methods": {"on_each_member's_sign": {"agree": 1, "disagree": 0, "too_close_to_tell": 1}, "on_each_pair's_order": {"agree": 1, "disagree": 0}}, "HSE06 against r²SCAN": {"on_each_member's_sign": {"agree": 1, "disagree": 0, "too_close_to_tell": 1}, "on_each_pair's_order": {"agree": 1, "disagree": 0}, "mean_difference": -0.01, "mean_absolute_difference_as_percent_of_the_mean_size": 8.7, "mean_absolute_difference_in_changes_between_members_as_percent_of_their_mean_size": 0.0}, "PBEsol against r²SCAN": {"on_each_member's_sign": {"agree": 1, "disagree": 0, "too_close_to_tell": 1}, "on_each_pair's_order": {"agree": 1, "disagree": 0}, "mean_difference": -0.055, "mean_absolute_difference_as_percent_of_the_mean_size": 47.8, "mean_absolute_difference_in_changes_between_members_as_percent_of_their_mean_size": 4.3}}}]}